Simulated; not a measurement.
{"formula": "Ni2AlSi", "space_group": "P4/mmm", "property": "optical response and colour of a metal", "method": {"name": "r²SCAN", "program": "dft", "known_error": "In our tests on 21 metals, its reflectance near 633 nm missed the measured one by 4 percentage points in the median, but by 19 to 28 in copper, TiN and AuAl₂, and in an earlier test by 38 in VN."}, "notes": ["The spectrum is that of independent particles, without local fields or spin–orbit coupling. The free electrons' damping isn't calculated, but taken as 0.1 eV. The transitions between bands are smeared by 0.1 eV, and their lifetimes, which would smooth peaks and dips, are left out.", "A reflectance is a flat surface's at normal incidence, and the colour is that of its mirror reflection in daylight. They and ε are means over polarisations. The film is free-standing and has that mean ε, and the sunlight is AM1.5G. The sphere is far smaller than the wavelength, and a value for a range is a mean over photon energy.", "The lowest plasmon is taken as the first energy at which ε₁ rises through zero with an ε₂ under 2, or under 5 if that zero is sharp. The strongest peak of energy loss can lie far higher. Over 8 eV ε₁ often grazes zero, so the plasmon can be many eV wide, and another zero could have counted. Its energy hasn't been tested against measurement."], "values": {"unscreened_plasma_energy_of_free_electrons_eV": 6.28, "least_unscreened_plasma_energy_over_polarisations_eV": 5.3, "polarisation_of_plasmon_and_onset": "across c", "lowest_plasmon_eV": 20.32, "interband_onset_eV": null, "reflectance_percent": {"450 nm": 52, "550 nm": 52, "633 nm": 52, "650 nm": 52}, "permittivity_at_633_nm": {"ε1": 1.2, "ε2": 19}, "interband_ε2": {"0.5 eV": 13, "0.75 eV": 17, "1 eV": 16, "1.25 eV": 12, "1.5 eV": 12, "2 eV": 19, "3 eV": 11, "5 eV": 7.2}, "colour_CIELAB": {"L*": 78, "a*": -1, "b*": 1, "C*": 1}, "sunlight_absorbed_by_an_opaque_piece_percent": 41, "daylight_through_a_10_nm_film_percent": 25, "width_of_hyperbolic_range_eV": 0.0, "absorption_of_a_small_sphere_in_water_um2_per_um3": {"400 to 700 nm": 17, "700 to 1350 nm": 7.7}, "mean_interband_ε2_from_800_to_2500_nm": 14}, "structure": {"cell": {"a": 2.799, "c": 5.758}, "sites": [["Ni", "2g", 0, 0, 0.2744], ["Al", "1c", 0.5, 0.5, 0], ["Si", "1d", 0.5, 0.5, 0.5]], "relaxed_in": "r²SCAN", "starting_structure": "a calculated one from the Alexandria database"}, "ground_state": {"method": "r²SCAN", "program": "dft", "energy_above_hull_meV_per_atom": 49, "magnetic_order": "none"}, "notes_on_the_results": {"notes": ["The free electrons' plasma energy is 6.28 eV (6.7 across c and 5.3 along c). The plasmon is given for light polarised across c, where the crystal conducts best. That polarisation's ε₁ first rises through zero at 1.41 eV, but with an ε₂ of 8.4 that is too damped to count as a plasmon. The lowest zero that is sharp, or has little loss, is the plasmon at 20.32 eV.", "Up to 8 eV, the mean ε₂ of the transitions between bands has local peaks of 18 at 0.8 eV, 19 at 1.9 eV and 14 at 5.9 eV. For light polarised across c, the ε₂ of the transitions between bands is already over 1 at 0.3 eV, the lowest energy that is looked at, so no onset is given. A clear window, in which it stays under 1 just above the plasmon, is looked for only where the plasmon lies under 5 eV.", "Between 0.5 and 5 eV, a small sphere of it in water absorbs with its most prominent peak at 4.28 eV, where its cross-section for each volume is 42 μm² per μm³ and ε is 1.8 + 6.3i. The sphere's plasmon needs ε₁ near −3.5 and a small ε₂.", "From 3.34 eV to 3.76 eV, ε₁ is negative for one polarisation and positive for another, and that is the widest of several such stretches. But to count as hyperbolic it has to be larger in size than ε₂ in both, and no such range is 0.05 eV wide. Within that stretch it comes nearest at 3.63 eV, where ε is 0.66 + 8.5i across c and −0.64 + 7.7i along c.", "The remaining notes are on the crystal's structure and ground state.", "The crystal lies 49 meV per atom above another structure of this formula, one from Alexandria in space group P6_3/mmc."]}, "run_times": {"this_property": ["r²SCAN single point with independent-particle optics (4 atoms, 1,210 k-points, 605-point k-mesh for the optics, 48 bands, k·p interpolation between the k-points): 51 s on 4 vCPUs (Intel Xeon)."]}}